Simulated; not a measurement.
{"formula": "Ta2VRu3", "space_group": "Pmma", "property": "Bader charges", "method": {"name": "r²SCAN, with Bader's analysis of the density", "program": "our DFT code", "known_error": "In our tests on over 100 crystals, our DFT code's and VASP's mean charges of an element differed by 0.01 e in the median, and by about 0.3 e at most, in perchlorates, where our DFT code's match a calculation with all the electrons."}, "notes": ["Sites are numbered by element in the order of the structure's list, and are given only where an element's atoms differ by 0.05 e or more.", "A Bader charge is not an oxidation state: in a salt it's usually smaller, and in an alloy it also counts how the atoms share the space.", "Our own script averages the atoms' charges, and gives any maximum of the density on a bond between two like atoms of a non-metal or metalloid to those atoms.", "Electrons between the atoms, as in an electride, count as an atom's unless the density has a maximum there.", "The values leave out spin–orbit coupling."], "caution": "The crystal's structure or ground state is in some doubt; see the notes after the results.", "structure": {"cell": {"a": 13.422, "b": 2.988, "c": 4.48}, "sites": [["Ta", "4i", 0.0798, 0, 0.2024], ["V", "2e", 0.25, 0, 0.694], ["Ru", "2f", 0.25, 0.5, 0.1817], ["Ru", "4j", 0.0977, 0.5, 0.6886]], "relaxed_in": "r²SCAN", "starting_structure": "a calculated one from the Open Quantum Materials Database"}, "values": {"mean_charges_e": {"Ta": 1.16, "V": 1.15, "Ru": -1.15}, "charges_of_unlike_sites_e": {"Ru1": -1.06, "Ru2": -1.2}, "mean_basin_volumes_Å3": {"Ta": 13.4, "V": 9.4, "Ru": 17.9}}, "ground_state": {"method": "r²SCAN", "program": "our DFT code", "energy_above_hull_meV_per_atom": 63, "magnetic_order": "ferromagnetic", "kind_of_order_is_decided_in_this_method": false}, "notes_on_the_results": {"notes": ["The remaining notes are on the crystal's structure and ground state.", "The magnetic order is undecided, since the lowest states are too close to rank with confidence. DFT often gives a metal weak moments that the real one lacks, so this one's may not be real."]}, "run_times": {"this_property": ["Our DFT code, r²SCAN single point with Bader charges (12 atoms, 486 k-points, spin-polarised): 65 s on 16 vCPUs (AMD EPYC)."]}}